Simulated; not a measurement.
{"formula": "Zr3IrCu2Al3", "space_group": "P-62m", "property": "electric field gradients and quadrupole couplings", "method": {"name": "r²SCAN", "program": "dft", "known_error": "These runs use's own PAW data, which differ from the ground state's."}, "notes": ["The gradients are for atoms at rest. Vzz is the tensor's principal value of largest size. A coupling is the size of eQVzz/h, for the isotope's tabulated quadrupole moment Q (Stone, IAEA, INDC(NDS)-0833, 2021).", "Spin–orbit coupling is left out, which can move the gradients at and beside Ir. In our tests it moved some heavy elements' by next to nothing, and Bi's in Bi₂Se₃ by over half."], "caution": "Some of these results are doubtful; see the notes after them.", "values": {"sites": {"Zr": {"Vzz_1e21_V_per_m2": -4.32, "asymmetry": 0.11, "isotope": "91Zr", "quadrupole_coupling_size_MHz": 18.4, "highest_NQR_line_MHz": 5.5}, "Ir": {"Vzz_1e21_V_per_m2": -13.5, "asymmetry": 0.0, "Vzz_axis": "along c", "isotope": "191Ir", "quadrupole_coupling_size_MHz": 267, "highest_NQR_line_MHz": 133}, "Cu": {"Vzz_1e21_V_per_m2": -2.04, "asymmetry": 0.0, "isotope": "63Cu", "quadrupole_coupling_size_MHz": 10.9, "highest_NQR_line_MHz": 5.43}, "Al": {"Vzz_1e21_V_per_m2": -1.29, "asymmetry": 0.35, "isotope": "27Al", "quadrupole_coupling_size_MHz": 4.56, "highest_NQR_line_MHz": 1.34}}}, "structure": {"cell": {"a": 6.563, "c": 4.068}, "sites": [["Zr", "3f", 0.4181, 0, 0], ["Ir", "1a", 0, 0, 0], ["Cu", "2d", "1/3", "2/3", 0.5], ["Al", "3g", 0.754, 0, 0.5]], "relaxed_in": "r²SCAN", "starting_structure": "a calculated one from the Open Quantum Materials Database"}, "ground_state": {"method": "r²SCAN", "program": "dft", "energy_above_hull_meV_per_atom": 4, "magnetic_order": "none"}, "notes_on_the_results": {"notes": ["By Löwdin's projections in the DFT code, Ir's d orbitals hold 8.09 electrons, and dxy + dx²−y² − (dxz + dyz)/2 − dz² is −0.05, with z along the axis of Vzz. These counts move charge from anions to cations, so they compare only between sites with like neighbours, and to about 0.03 electron. A positive imbalance makes Vzz more positive, but uneven p orbitals, which aren't counted, often outweigh it.", "The gradient at Ir is less sure than the known error says.", "At Zr, Cu and Al, a coarser mesh of k-points may change the gradient by up to a quarter, or by 0.04 × 10²¹ V/m² where it is small."]}, "run_times": {"this_property": ["r²SCAN single point with electric field gradients (9 atoms, 3,380 k-points): 2.5 min on 4 vCPUs (Intel Xeon).", "r²SCAN single point with electric field gradients on a coarser k-mesh as a check (9 atoms, 1,600 k-points): 58 s on 4 vCPUs (Intel Xeon).", "r²SCAN single point (9 atoms, 768 k-points): 15 s on 4 vCPUs (AMD EPYC).", "Together these used 15 vCPU-minutes."]}}